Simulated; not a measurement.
{"formula": "Na2SrCdF6", "space_group": "P2_1/c", "property": "band gap", "method": {"name": "HSE06, without phonons or spin–orbit coupling, but for the values that name the coupling", "program": "dft"}, "notes": ["Coordinates of k are in the reciprocal axes of the conventional cell."], "structure": {"cell": {"a": 5.861, "b": 6.118, "c": 10.173, "beta": 124.24}, "sites": [["Na", "4e", 0.2274, 0.0435, 0.7233], ["Sr", "2a", 0, 0, 0], ["Cd", "2d", 0.5, 0, 0.5], ["F", "4e", 0.1291, 0.1569, 0.4574], ["F", "4e", 0.2324, 0.6956, 0.4004], ["F", "4e", 0.4017, 0.1055, 0.2618]], "relaxed_in": "r²SCAN", "starting_structure": "a calculated one from the Alexandria database"}, "values": {"band_gap_eV": 6.79, "gap_type": "indirect", "valence_top_at": "zone-boundary point k = (0, 0.5, 0.5)", "conduction_bottom_at": "Γ", "least_direct_gap_eV": 6.95, "least_direct_gap_at": "Γ", "band_gap_with_spin_orbit_eV": 6.78}, "ground_state": {"method": "r²SCAN", "program": "dft", "energy_above_hull_meV_per_atom": 79, "band_gap_eV": 5.42, "magnetic_order": "none"}, "notes_on_the_results": {"notes": ["The gap with spin–orbit coupling is HSE06's, less the 0.01 eV that the coupling takes from the gap in r²SCAN on this structure."], "on_the_method": {"known_error": "In our tests on 19 halides to which it gave over 6 eV, HSE06 was 2 eV narrower than the measured gap on average."}}, "run_times": {"this_property": ["HSE06 single point with band energies (20 atoms, 24 k-points, bands at 5 k-points): 32 s on 16 vCPUs (Intel Xeon).", "r²SCAN+SOC single point with band energies (20 atoms, 36 k-points, with a search for the band edges over many further k-points): 23 s on 16 vCPUs (Intel Xeon).", "Together these used 15 vCPU-minutes.", "Of these, the runs added for a study of the band edges with spin–orbit coupling (methods run: r²SCAN+SOC) used 6.1 vCPU-minutes.", "A calculation may also rest on runs that weren't added for it."]}}